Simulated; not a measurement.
{"formula": "Sr2CoWO6", "space_group": "C2/m", "property": "band gap", "method": {"name": "HSE06, without phonons or spin–orbit coupling, but for the values that name the coupling", "program": "dft", "known_error": "In our tests on 44 magnetic insulators of 3d metals, HSE06 missed the measured gap, mostly an edge of absorption, by 0.7 eV on average, and was usually too wide."}, "notes": ["Whether the gap is direct is judged in the zone of the magnetic cell, which is twice as large as the crystal's primitive cell and folds its bands.", "Excitations within a partly filled d shell can absorb light far below this gap.", "That is with the moments along c, and is only an estimate, since a magnet's band edges may be other states in the two methods.", "The remaining notes are on the crystal's structure and ground state.", "A measured crystal that otherwise matches it is reported with a distortion to a lower symmetry, which the calculated one lacks.", "r²SCAN+U can choose the wrong magnetic order, or give one to a crystal that really has none."], "structure": {"cell": {"a": 9.719, "b": 5.596, "c": 5.647, "beta": 125.54}, "sites": [["Sr", "4i", 0.2512, 0, 0.7467], ["Co", "2a", 0, 0, 0], ["W", "2d", 0, 0.5, 0.5], ["O", "4i", 0.2608, 0, 0.2042], ["O", "8j", 0.03, 0.2595, 0.2917]], "relaxed_in": "r²SCAN+U (U = 2.3 eV on Co and 3 eV on W)", "starting_structure": "a calculated one from the Materials Project"}, "values": {"band_gap_eV": 3.19, "gap_type": "indirect", "least_direct_gap_eV": 3.36, "band_gap_with_spin_orbit_eV": 3.17, "sizes_of_the_largest_moments_within_atomic_spheres_μB": {"Co": 2.64}}, "measured": ["Measured on Sr2CoWO6 (P21/c): ordered moment 2.35 μB (powder, for Co, 4 K, neutron diffraction)."], "ground_state": {"method": "r²SCAN+U", "program": "dft", "energy_above_hull_meV_per_atom": 0, "band_gap_eV": 2.5, "band_gap_with_spin_orbit_eV": 2.48, "magnetic_order": "antiferromagnetic"}, "notes_on_the_results": {"notes": ["The gap with spin–orbit coupling is HSE06's, less the 0.02 eV that the coupling takes from the gap in r²SCAN+U on this structure."]}, "run_times": {"this_property": ["HSE06 single point with band energies (20 atoms, 30 k-points, bands at 5 k-points, spin-polarised): 81 s on 16 vCPUs (AMD EPYC)."]}}